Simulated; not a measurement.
{"formula": "GeSi3O8", "space_group": "P3_221", "property": "point defect", "of": {"defect": "F on O's site", "site": ["O", "6c", 0.0582, 0.8527, 0.5585]}, "method": {"name": "r²SCAN supercell at one k-point, searched from several starting structures in PBEsol, corrected for its size, and set against HSE06's band edges", "program": "VASP 6.6.1, with our DFT code for the band edges and the permittivity, and pydefect 0.10.1 for the correction", "known_error": "Twenty donors' levels were 0.15 eV from measured ones on average, but the seven deeper than 0.1 eV were 0.4 off and the worst 1.4; formation energies were 0.5 eV off for Schottky and Frenkel pairs, nearly all in halides, and a like calculation of neutral oxygen vacancies was 0.8 eV off."}, "notes": ["The remaining notes are on the crystal's structure and ground state.", "The gap in r²SCAN is typically 20 to 30% too narrow, by our tests."], "caution": "Some of these results are doubtful; see the notes after them.", "values": {"host_band_gap_eV": 6.97, "stable_charges": [1, -1], "further_charges_may_be_stable": true, "transition_levels": [{"charges": "+1/-1", "above_valence_band_eV": 4.23, "below_conduction_band_eV": 2.74}], "formation_energy_with_fermi_level_at_valence_band_top_eV": {"+1": -2.19, "0": 2.06, "-1": 6.27}, "formation_energy_with_fermi_level_in_mid_gap_eV": 1.3, "growth_for_these_energies": {"favours_the_defect": "most", "chemical_potentials_from_elements_at_0_K_eV": {"F": -3.36, "O": -2.73}, "in_equilibrium_with": ["the phases into which the crystal would decompose, in its place", "elemental Ge", "solid SiO₂ from the Materials Project", "solid SiOF₂ from our own calculations"]}, "capture_of_a_carrier": {"charge_before": -1, "captures": "hole", "zero_phonon_line_eV": 4.21, "relaxation_energy_eV": 2.36, "mean_phonon_energy_meV": 50, "huang_rhys_factor": 47.3, "classical_barrier_to_nonradiative_capture_eV": 0.37, "emission_peak_if_radiative_eV": 1.86, "emission_width_at_300_K_eV": 0.93}}, "structure": {"cell": {"a": 9.877, "c": 5.465}, "sites": [["Ge", "3a", 0.2359, 0, "2/3"], ["Si", "3a", 0.7296, 0, "2/3"], ["Si", "6c", 0.232, 0.5026, 0.6811], ["O", "6c", 0.0582, 0.8527, 0.5585], ["O", "6c", 0.0658, 0.3701, 0.5717], ["O", "6c", 0.1408, 0.7072, 0.2306], ["O", "6c", 0.2095, 0.6407, 0.7957]], "relaxed_in": "r²SCAN", "starting_structure": "an ordered model of a disordered alloy, made by putting other elements into a structure from the Materials Project or the Crystallography Open Database and relaxing it with the learned potential PET-OMat"}, "ground_state": {"method": "r²SCAN", "program": "our DFT code", "energy_above_hull_meV_per_atom": 22, "magnetic_order": "none"}, "notes_on_the_results": {"notes": ["Charges from +1 to −1 were calculated, in a supercell of 72 atoms whose images lie 9.9 Å apart. There, at one mean-value k-point, away from Γ, VASP relaxed twelve defect structures with PBEsol, and then, with r²SCAN, the best at each charge that the defect held. A relaxation stops, often at its first step in the second functional, once it is predicted to gain under 4 meV more in the first or 8 meV in the second, and that gain is counted. One that runs out of steps may have up to 50 meV left. The size correction (after Kumagai and Oba) uses a static permittivity of 4.7 to 5.0 by axis. Of three sites it is on the one that is lowest at a charge of +1, by 0.18 and 0.22 eV in PBEsol. Its other charges were started only there, and on another site its levels may differ. Of the four sites that O has, only three were calculated.", "Aligned by the mean electrostatic potential, HSE06's valence-band top lies 0.87 eV below r²SCAN's, and its conduction-band bottom 0.35 eV above r²SCAN's, whose gap is 5.75 eV with the supercell's settings. Unless it is said below, a deep level stays put while those edges move, so its depth changes by that edge's shift.", "The level (+1/−1) takes more than one electron at once, but there the charge 0 lies 0.02 eV higher, so near that a negative U isn't shown.", "At a charge of +1, it has 1 Si at 1.73 Å and 1 Ge at 1.92 Å, where O had 1 Si at 1.62 Å and 1 Ge at 1.73 Å. At a charge of −1, it has 1 Si at 1.69 Å, where O had 1 Si at 1.62 Å and 1 Ge at 1.73 Å, and lies 1.4 Å off the site.", "These energies put the crystal 22 meV per atom above its competing phases of other formulas, which is within the functional's error, so it is taken as level with them, which narrows the chemical potentials' range or fixes them.", "At a charge of −1 the defect can capture a hole from the valence-band top, which frees 4.21 eV. The atoms then move, by 7.2 amu^½ Å in mass-weighted distance, and give 2.36 eV to phonons, so the emission peaks at 1.86 eV. Of that relaxation, 0.34 eV is the correction for the cell's size, mostly for the ions' polarisation beyond it. The motion and its forces are only those within the cell. By the forces that set off that motion, the phonons' mean energy is 50 meV, and so the Huang–Rhys factor is 47. That makes the band 0.81 eV wide at half its height in the cold, and 0.93 eV at 300 K. The two states' parabolas cross 0.37 eV up, which is the classical barrier to capture without light. Any error in HSE06's gap passes into these energies. This capture is at the level (0/−1), 4.21 eV above the valence-band top and 2.76 eV below the conduction-band bottom. That isn't among the levels above, since the state at a charge of 0 misses being stable by 0.02 eV where it comes nearest. In that state, with one unpaired electron and 51% of the atoms' spin on one Ge, it has 1 Si at 1.62 Å, where O had 1 Si at 1.62 Å and 1 Ge at 1.73 Å, and lies 0.8 Å off the site. Stiff modes rule the phonons' mean energy, so the Huang–Rhys factor is a lower bound. The hole is taken from its band's edge, though by this method it first traps itself in this crystal, by 0.75 eV, which would lower the zero-phonon line by as much. In our tests in GaN, this method's emission peaks were 0.15 to 0.9 eV too low.", "F₂ and O₂ are taken as no richer than at 1000 K and 1 bar, and all else is at 0 K. With the Fermi level less than 2.19 eV above the valence-band top, or less than 0.70 eV below the conduction-band bottom, its energy is below zero, so it would form until it had pushed the Fermi level back.", "Only the nearest neighbours are listed, so longer bonds may be left out. HSE06 often makes so wide a gap too narrow, by a few tenths of an eV or, in the widest, by over 2 eV, so levels may lie further from one edge or both than is given, and one just inside the true gap may be missed. The edges' error also passes into the formation energies of charged states, and of those with a shallow or localised carrier."]}, "run_times": {"this_property": ["Our DFT code, r²SCAN single point (36 atoms, 36 k-points): 25 s on 4 vCPUs (AMD EPYC).", "Our DFT code, HSE06 single point with band energies (36 atoms, 16 k-points, bands at 1 k-point): 73 s on 16 vCPUs (AMD EPYC).", "Our DFT code, r²SCAN single point with band energies (36 atoms, 45 k-points, bands at 4 k-points): 38 s on 4 vCPUs (AMD EPYC).", "Our DFT code, r²SCAN DFPT Γ-point phonons, permittivity and Born charges with their ground state (36 atoms, 36 k-points, 36-point k-mesh for the density and further k-points of its own for the field's response): 1.9 min on 16 vCPUs (AMD EPYC).", "pydefect, finite-size charge corrections, 12 runs: 2 to 3 s each on 4 vCPUs (AMD EPYC), summing to 33 s.", "Its runs, timed or not, include those on the perfect crystal, and any on an element, but not those behind its hull of competing phases."]}}